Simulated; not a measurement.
{"formula": "SrBi2Ta2O9", "space_group": "Cmc2_1", "property": "a dopant's or impurity's charge states, levels and formation energy", "of": {"defect": "Co on Sr's site"}, "series": ["Guests on Sr's site in SrBi2Ta2O9 (Cmc2_1)", "Co on Sr's site in different crystals"], "results": {"r²SCAN": {"method": {"name": "r²SCAN supercell at one k-point, searched from several starting structures in PBEsol, corrected for its size, and set against HSE06's band edges, with the energies of the states that are stable or nearly so from a larger supercell of 252 atoms", "program": "VASP 6.6.1 for the supercells and the alignment of the band edges, and our DFT code for the host's permittivities, gap in HSE06 and competing phases, with our own scripts for the search, the relaxations and the size correction", "known_error": "As it's run here, against 45 measured levels of 3d metals on a site (19 in Si or Ge), this method was 0.21 eV off on average, or 17% of the gap (101% at worst), and mostly too high, where guessing mid-gap is 24% off. Any that it didn't find in the gap (8) count as at its edge. That missed our pass mark, since it often mistook the change from one guest to another. As it's run here, 30 levels of 3d metals were 0.19 eV from measured ones on average, or 22% of their mean depth, and mostly too high. Any that it didn't find in the gap (1) count as at its edge. The tests of the method as it's run here weren't blind: the calculation, and our rules for which values count, were refined after results on those cases had been seen, though nothing was fitted to them. With earlier builds and no larger supercell, a blind test passed our mark on 28 levels of Ti to Cu, nearly all in tetrahedral semiconductors, whose depths were 0.18 eV from measured ones on average (21% of the mean depth), though both in gaps of over 3.5 eV were 0.8 eV too high. Formation energies were checked only for 8 interstitial 3d metals in Si, and were 0.43 eV (16%) from measured ones on average, and mostly too low.", "formation_energies": "They are VASP's, all lowered by 0.05 eV, which is our DFT code's difference from it on single points at a charge of 0, each with its own elements. That is because VASP's PAW files here are lighter. At a charge of +6 the shifted energy still lies about 0.23 eV above our DFT code's."}, "values": {"host_band_gap_in_HSE06_eV": 3.77, "stable_charges": null, "transition_levels": [{"charges": "+6/+5", "above_valence_band_eV": null, "below_conduction_band_eV": null}, {"charges": "+5/+4", "above_valence_band_eV": null, "below_conduction_band_eV": null}, {"charges": "+4/+3", "above_valence_band_eV": null, "below_conduction_band_eV": null}, {"charges": "+3/+1", "above_valence_band_eV": null, "below_conduction_band_eV": null}, {"charges": "+1/0", "above_valence_band_eV": 1.53, "below_conduction_band_eV": 2.24}, {"charges": "0/-1", "above_valence_band_eV": 3.23, "below_conduction_band_eV": 0.53}], "formation_energy_with_fermi_level_at_valence_band_top_eV": {"+7": -4.05, "+6": -4.05, "+5": null, "+4": null, "+3": null, "+2": -0.77, "+1": -0.12, "0": 1.41, "-1": 4.64, "-3": 12.56}, "formation_energy_with_fermi_level_in_mid_gap_eV": 1.41, "growth_for_these_energies": {"favours_the_defect": "most", "chemical_potentials_from_elements_at_0_K_eV": {"Co": -0.24, "Sr": -5.01}, "in_equilibrium_with": ["elemental Bi", "solid Co₃O₄ from the Materials Project", "solid BiTaO₄ from the Materials Project", "solid SrTa₂O₆ from the Materials Project"]}, "unpaired_electrons": {"+6": 1, "+5": 0, "+4": 1, "+3": 0, "+1": null, "0": 3, "-1": 2}}, "bader_charges": {"method": "Bader's partition of r²SCAN's density in our DFT code, on VASP's structures and spins, in units of e. They are usually much smaller than formal charges.", "by_the_cell's_charge": {"+6": {"guest": 1.6, "atom_that_it_replaces": 1.63, "nearest_neighbours": [{"element": "O", "count": 6, "mean_charge": -1.07, "in_the_perfect_crystal": -1.35}]}, "+4": {"guest": 1.61, "atom_that_it_replaces": 1.63, "nearest_neighbours": [{"element": "O", "count": 6, "mean_charge": -1.08, "in_the_perfect_crystal": -1.35}]}, "+1": {"guest": 1.44, "atom_that_it_replaces": 1.63, "nearest_neighbours": [{"element": "O", "count": 5, "mean_charge": -1.25, "in_the_perfect_crystal": -1.34}]}, "0": {"guest": 1.35, "atom_that_it_replaces": 1.63, "nearest_neighbours": [{"element": "O", "count": 5, "mean_charge": -1.33, "in_the_perfect_crystal": -1.34}]}, "−1": {"guest": 0.95, "atom_that_it_replaces": 1.63, "nearest_neighbours": [{"element": "O", "count": 5, "mean_charge": -1.33, "in_the_perfect_crystal": -1.34}]}}}, "second_code": {"method": "Our DFT code repeated the stable states in r²SCAN as single points on VASP's structures and spins, with its own PAW files and its own energies of the elements. It then searched each for a lower electronic state, with the spin free and the atoms held. The structures, the band edges, any change in a larger supercell and any hydrogen-like estimate are taken from the first calculation, so those aren't checked.", "levels_above_valence_band": {"(+1/0)": {"VASP_eV": 1.53, "dft_eV": 1.54, "difference_as_percent_of_the_gap": 0.4}, "(0/−1)": {"VASP_eV": 3.23, "dft_eV": 3.28}}, "formation_energy_from_the_elements_in_mid_gap": {"VASP_eV": 6.23, "dft_eV": 6.18, "difference_as_percent": -0.8}, "search_by_charge": {"+6": "It found no state more than 0.05 eV lower.", "+4": "It found no state more than 0.05 eV lower.", "+1": "It found a state 0.07 eV below its first run, with no net spin.", "0": "It found no state more than 0.05 eV lower.", "−1": "It found no state more than 0.05 eV lower."}}}, "HSE06": {"method": {"name": "HSE06 supercell at one k-point, with the atoms relaxed from where r²SCAN left them after a search in PBEsol, and corrected for its size, with r²SCAN's changes of energy in a larger supercell of 252 atoms", "program": "Our DFT code, after the semilocal runs in VASP 6.6.1, with our own scripts for the search, the relaxations and the size correction", "known_error": "As it's run here, against 45 measured levels of 3d metals on a site (19 in Si or Ge), this method was 0.18 eV off on average, or 16% of the gap (101% at worst), where guessing mid-gap is 24% off. Any that it didn't find in the gap (7) count as at its edge. That missed our pass mark, since it often mistook the change from one guest to another. As it's run here, 30 levels of 3d metals were 0.18 eV from measured ones on average, or 21% of their mean depth. Any that it didn't find in the gap (5) count as at its edge. The tests of the method as it's run here weren't blind: the calculation, and our rules for which values count, were refined after results on those cases had been seen, though nothing was fitted to them."}, "values": {"stable_charges": null, "transition_levels": null}}, "DD-RSH-CAM": {"method": {"name": "DD-RSH-CAM supercell at one k-point, with the atoms relaxed from where r²SCAN left them after a search in PBEsol, and corrected for its size, with r²SCAN's changes of energy in a larger supercell of 252 atoms", "program": "Our DFT code, after the semilocal runs in VASP 6.6.1, with our own scripts for the search, the relaxations and the size correction", "known_error": "As it's run here, against 42 measured levels of 3d metals on a site (19 in Si or Ge), this method was 0.23 eV off on average, or 19% of the gap (89% at worst), where guessing mid-gap is 24% off. Any that it didn't find in the gap (7) count as at its edge. That missed our pass mark, since it often mistook the change from one guest to another. It gave no value for 3 more. As it's run here, 27 levels of 3d metals were 0.44 eV from measured ones on average, or 51% of their mean depth. We count that as a miss. Any that it didn't find in the gap (7) count as at its edge. It gave no value for 3 more, which may be the harder ones. The tests of the method as it's run here weren't blind: the calculation, and our rules for which values count, were refined after results on those cases had been seen, though nothing was fitted to them."}, "values": {"stable_charges": null, "transition_levels": null}}}, "formation_energy_from_the_elements_in_mid_gap": {"about": "The guest comes from its element at 0 K, and any atom that it replaces returns to its own, so no compound limits their chemical potentials. The Fermi level is in the middle of HSE06's gap, and each method has its own lowest charge there. The elements have r²SCAN's structures and magnetic orders in each method, but for weak moments and moves worth under 0.05 eV, and any change that r²SCAN found in a larger supercell is added in each. Unless it's noted otherwise, the r²SCAN and rev-vdW-DF2 values are VASP's, shifted by our DFT code's difference from it on single points in r²SCAN. The HSE06 value comes from the same code and supercells as its levels, with no dispersion forces. The rev-vdW-DF2 value comes from single points in VASP on r²SCAN's structures and spins, at each charge within 0.5 eV of the lowest in r²SCAN. HSE06's and rev-vdW-DF2's formation energies haven't been checked against measurements. The charge in mid-gap is 0 in r²SCAN, +1 in rev-vdW-DF2.", "r²SCAN": {"program": "VASP, shifted towards our DFT code", "charge": 0, "energy_eV": 6.18}, "HSE06": {"no_value": "It isn't settled in this method."}, "rev-vdW-DF2": {"program": "VASP, shifted towards our DFT code", "charge": 1, "energy_eV": 6.8}, "agreement": {"on_the_sign": "they agree", "spread_eV": 0.62, "spread_as_percent_of_the_mean_size": 10}}, "explaining_quantities": {"about": "These are for the first supercell, and the charges that came out stable, except those whose energy is only an estimate. Each functional relaxes from the last one's structure, and stops once it's predicted to gain under 8 meV more (16 in r²SCAN, after its first step), so distances may be a few hundredths of an Å off its own minimum, or still the last one's. One k-point can split bonds that should be equal, by as much as 6% for a soft centre in a narrow gap, and so a splitting of that size doesn't show a real distortion. A guest's move off its site may be false too. Orbitals are Kohn–Sham ones at the supercell's one k-point, which misses the band edges, and count from that functional's own valence-band top with no correction for the cell's charge, so they aren't transition levels. The nearest atoms needn't all be bonded.", "host_band_edges_on_r²SCAN's_structure_with_the_mean_potentials_aligned": {"r²SCAN": {"valence_band_top_eV": 0.0, "conduction_band_bottom_eV": 2.92}, "HSE06": {"valence_band_top_eV": -0.57, "conduction_band_bottom_eV": 3.2}}, "host_static_permittivity_in_r²SCAN_principal_values": [65.8, 75.7, 85.4], "r²SCAN": {"moments_and_shares": "within VASP's atomic spheres", "nearest_atoms_of_the_replaced_atom_Å": {"O": [2.53, 2.58, 2.58, 2.61, 2.61, 2.7, 2.78, 2.78, 2.88, 3.0, 3.0, 3.03]}, "by_charge": {"+6": {"is_settled": false, "nearest_atoms_Å": {"O": [1.79, 1.89, 1.9, 1.92, 1.94, 1.97, 2.77, 3.2, 3.26], "Ta": [2.77, 2.84], "Sr": [3.35]}, "guest_off_its_site_Å": 1.04, "largest_move_of_a_host_atom_Å": 1.79, "the_cell's_moment_μB": 1, "moment_on_the_guest_μB": 0.52, "highest_filled_orbital": {"eV": -0.01, "percent_on_the_guest": 1}, "lowest_empty_orbital": {"eV": 0.9, "percent_on_the_guest": 45}}, "+4": {"is_settled": false, "nearest_atoms_Å": {"O": [1.79, 1.89, 1.9, 1.93, 1.95, 1.99, 2.79, 3.17, 3.29], "Ta": [2.79, 2.85], "Sr": [3.35]}, "guest_off_its_site_Å": 1.07, "largest_move_of_a_host_atom_Å": 1.85, "the_cell's_moment_μB": 1, "moment_on_the_guest_μB": 0.62, "highest_filled_orbital": {"eV": 0.03, "percent_on_the_guest": 0}, "lowest_empty_orbital": {"eV": 0.74, "percent_on_the_guest": 58}}, "+1": {"is_settled": false, "nearest_atoms_Å": {"O": [1.82, 1.93, 1.93, 1.94, 1.94, 3.18, 3.25], "Ta": [2.77, 2.77, 3.61], "Sr": [3.29, 3.31]}, "guest_off_its_site_Å": 1.17, "largest_move_of_a_host_atom_Å": 0.3, "the_cell's_moment_μB": 0, "highest_filled_orbital": {"eV": -0.01, "percent_on_the_guest": 18}, "lowest_empty_orbital": {"eV": 1.89, "percent_on_the_guest": 73}}, "0": {"is_settled": false, "nearest_atoms_Å": {"O": [2.04, 2.08, 2.08, 2.09, 2.09, 3.05, 3.22, 3.49], "Ta": [2.83, 2.83], "Sr": [3.34, 3.36]}, "guest_off_its_site_Å": 1.01, "largest_move_of_a_host_atom_Å": 0.15, "the_cell's_moment_μB": 3, "moment_on_the_guest_μB": 2.63, "highest_filled_orbital": {"eV": 0.84, "percent_on_the_guest": 84}, "lowest_empty_orbital": {"eV": 2.67, "percent_on_the_guest": 95}}, "-1": {"is_settled": false, "nearest_atoms_Å": {"O": [2.05, 2.11, 2.12, 2.12, 2.13, 3.17, 3.29, 3.54], "Ta": [2.69, 2.69], "Sr": [3.29, 3.31]}, "guest_off_its_site_Å": 1.12, "largest_move_of_a_host_atom_Å": 0.14, "the_cell's_moment_μB": 2, "moment_on_the_guest_μB": 1.99, "highest_filled_orbital": {"eV": 2.54, "percent_on_the_guest": 95}, "lowest_empty_orbital": {"eV": 3.29, "percent_on_the_guest": 1}}}}}, "structure": {"host": {"relaxed_in": "r²SCAN", "relaxed_by": "our DFT code", "cell": {"a": 25.143, "b": 5.553, "c": 5.558}, "sites": [["Sr", "4a", 0, 0.2478, 0], ["Bi", "8b", 0.1999, 0.2819, 0.0875], ["Ta", "8b", 0.0833, 0.2521, 0.4973], ["O", "4a", 0, 0.2068, 0.4833], ["O", "8b", 0.0675, 0.4914, 0.7453], ["O", "8b", 0.0836, 0.0127, 0.2263], ["O", "8b", 0.1567, 0.317, 0.4776], ["O", "8b", 0.2503, 0.0204, 0.2961]], "starting_structure": "a measured one from the Crystallography Open Database"}, "defect_in_r²SCAN": {"supercell_vectors_Å": [[0.0, 0.0, -11.117], [0.0, 11.105, -5.558], [12.571, -2.776, 0.0]], "the_16_nearest_atoms_from_the_guest_by_charge_Å": {"+6, not settled": [["O", 0.14, -1.79, 0.05], ["O", 1.38, 0.33, 1.25], ["O", 0.01, 1.9, -0.12], ["O", -1.45, 0.28, 1.23], ["O", 1.44, 0.2, -1.29], ["O", -1.49, 0.2, -1.27], ["O", 1.18, -2.34, 0.88], ["Ta", 2.15, 1.74, -0.08], ["Ta", -2.23, 1.77, -0.03], ["O", -0.03, -1.26, 2.94], ["O", -0.04, -1.31, -2.99], ["Sr", -0.08, 1.79, 2.83], ["Sr", -0.07, 1.75, -2.86], ["Ta", 1.89, -1.06, 2.7], ["O", -2.09, -2.52, 1.36], ["Ta", 1.98, -1.08, -2.81]], "+4, not settled": [["O", 0.18, -1.78, 0.12], ["O", -0.07, 1.88, -0.15], ["O", 1.39, 0.36, 1.24], ["O", -1.48, 0.28, 1.21], ["O", 1.45, 0.2, -1.29], ["O", -1.51, 0.18, -1.29], ["Ta", 2.13, 1.79, -0.11], ["O", 1.32, -2.28, 0.91], ["Ta", -2.25, 1.75, -0.06], ["O", -0.13, -1.29, 2.9], ["O", -0.06, -1.32, -3.01], ["Sr", -0.13, 1.8, 2.82], ["Sr", -0.12, 1.76, -2.88], ["Ta", 1.87, -1.01, 2.76], ["O", -2.2, -2.52, 1.33], ["Ta", -2.15, -1.07, 2.7]], "+1, not settled": [["O", 0.0, 1.82, -0.05], ["O", 1.45, 0.2, 1.25], ["O", -1.45, 0.2, 1.25], ["O", 1.46, 0.13, -1.26], ["O", -1.46, 0.13, -1.26], ["Ta", -2.22, 1.66, 0.0], ["Ta", 2.22, 1.66, 0.0], ["O", 0.0, -1.44, 2.84], ["O", 0.0, -1.43, -2.92], ["Sr", 0.0, 1.67, -2.83], ["Sr", 0.0, 1.67, 2.85], ["Ta", 2.04, -1.17, -2.74], ["Ta", -2.04, -1.17, -2.74], ["Ta", -2.03, -1.16, 2.76], ["Ta", 2.03, -1.16, 2.76], ["O", -2.17, -2.56, 1.37]], "0, not settled": [["O", 0.0, 2.04, -0.06], ["O", -1.58, 0.38, 1.29], ["O", 1.59, 0.38, 1.29], ["O", 1.57, 0.29, -1.35], ["O", -1.57, 0.29, -1.35], ["Ta", -2.17, 1.81, -0.03], ["Ta", 2.17, 1.81, -0.03], ["O", 0.0, -1.26, 2.77], ["O", 0.0, -1.28, -2.96], ["Sr", 0.0, 1.81, 2.81], ["Sr", 0.0, 1.81, -2.83], ["O", 2.18, -2.38, 1.32], ["O", -2.18, -2.38, 1.32], ["Ta", -2.06, -0.99, 2.73], ["Ta", 2.06, -0.99, 2.73], ["O", 0.0, -3.56, -0.07]], "-1, not settled": [["O", 0.0, 2.04, -0.11], ["O", 1.58, 0.2, -1.38], ["O", -1.59, 0.3, 1.37], ["O", -1.59, 0.21, -1.39], ["O", 1.59, 0.32, 1.38], ["Ta", -2.1, 1.67, -0.02], ["Ta", 2.1, 1.67, -0.02], ["O", 0.0, -1.39, 2.85], ["O", 0.0, -1.41, -2.97], ["Sr", 0.0, 1.7, -2.82], ["Sr", 0.0, 1.7, 2.84], ["O", 2.18, -2.47, 1.31], ["O", -2.18, -2.49, 1.33], ["Ta", 2.05, -1.09, 2.73], ["Ta", -2.05, -1.1, 2.73], ["Ta", 2.04, -1.11, -2.75]]}}}, "notes": {"on all the methods": ["Charges from +7 to −3 were calculated, in a supercell of 112 atoms whose images lie 11.1 Å apart. There, at one mean-value k-point, away from Γ, VASP relaxed 289 defect structures with PBEsol, and then, with r²SCAN, the best at each charge that the defect held. A relaxation stops, often at its first step in the second functional, once it is predicted to gain under 4 meV more in the first or 8 meV in the second (16 after its first step), and that gain is counted. One that runs out of steps may have up to 50 meV left. The size correction (after Kumagai and Oba) uses a static permittivity of 66 to 85 by axis. Of the structures in PBEsol, 120 began from random distortions, at charges of +7, +6, +5, +4, +3, +1, 0, −1, −2 and −3, and 45 of these came to no usable end. Where PBEsol left other forms near the best there, the lowest few were relaxed in r²SCAN too. Last, 18 in PBEsol began from the best structure of a nearby charge, which led to a lower state at a charge of +6 and +2. That stage, with its finds carried to nearby charges, lowered the first supercell's own state by 0.27 eV at +6, 0.28 eV at +2 and 0.16 eV at −1. Since the first supercell's size can decide between close structures, two more of them, at charges of +7 and 0, were relaxed in r²SCAN in a larger one too. Of those, one gave no usable energy. No clearly lower state came of that.", "Every value leaves out spin–orbit coupling, which in r²SCAN narrows the host's gap by 0.02 eV (1%).", "The host was relaxed with its symmetry kept. On a coarser k-mesh that both codes took, VASP's gap with the supercell's PAW files differs from our DFT code's in HSE06 by −0.061 eV (−1.6%), and in DD-RSH-CAM by −0.062 eV (−1.4%). The conduction-band bottom is set by our DFT code's gap, so depths below it from VASP's cells would change by as much against VASP's own.", "DD-RSH-CAM's share of exact exchange comes from the electronic permittivity in r²SCAN, and wasn't made self-consistent. Fitted to the screening in the random-phase approximation on r²SCAN's bands, its inverse range is 1.40 Å⁻¹.", "The search can still miss a lower structure. In 91 settled defects of a random sample, twelve further random starting structures at each charge that they held lowered the least energy at some Fermi level by over 0.1 eV in 11, in r²SCAN's first supercell. The median of those falls was 0.4 eV (17% of the gap), and the largest 1.9 eV. Counting unstable charges too, 27 of 424 states fell by over 0.1 eV. This record's values include no such further random structures.", "At a charge of +6, +2 and −1, the search's last stage replaced its earlier state, for a gain of under 0.5 eV. That earlier state could still be the lower in a larger supercell or a hybrid.", "To scale any error here, 0.1 eV is 2.7% of this crystal's gap in HSE06. The tests and other runs of ours that the methods' notes cite mostly used earlier builds of the programs."], "on r²SCAN": ["At a charge of +1, r²SCAN in our DFT code has a state with no net spin that lies 0.07 eV lower on the same structure. It isn't known whether that state is the defect's own or has some of its charge in a band.", "Aligned by the mean electrostatic potential, HSE06's valence-band top lies 0.57 eV below r²SCAN's, and its conduction-band bottom 0.28 eV above r²SCAN's, whose gap is 2.92 eV with the supercell's settings. Unless it is said below, a deep level stays put while those edges move, so its depth changes by that edge's shift.", "With r²SCAN, VASP also relaxed the states that are stable or nearly so in a larger supercell, of 252 atoms whose images lie 15.1 Å apart, and corrected them likewise. That changed their energies by +1.12 eV at +7, +0.15 eV at +6, −0.14 eV at +3, −0.03 eV at +2, +0.01 eV at +1, +0.02 eV at 0 and +0.02 eV at −1. One more state was run in that cell, but at a charge of +5, not every run there finished and came to rest, so its energy is less sure. One more state was run in that cell, but at a charge of +4, not every run there finished and came to rest, so its energy is less sure. The results include those changes, while the structures and the relaxation that follows a capture are the first cell's. Any other charge takes the change of the nearest one that was repeated. Counting from the valence-band top, the first cell alone gave (+7/+1) at 0.84 eV; (+1/0) at 1.52 eV; (0/−1) at 3.24 eV. Not all of that is settled. A still larger cell might move (+6/+4) by up to as much again, either way.", "At a charge of +1, it has 5 O at 1.82 to 1.94 Å, where Sr had 12 O at 2.53 to 3.03 Å (of which 7 O are now 3.18 to 3.75 Å away), and lies 1.2 Å off the site. At a charge of 0, with three unpaired electrons and 90% of the atoms' spin on one Co, it has 5 O at 2.04 to 2.09 Å, where Sr had 12 O at 2.53 to 3.03 Å (of which 7 O are now 3.05 to 3.67 Å away), and lies 1.0 Å off the site. At a charge of −1, with two unpaired electrons and 89% of the atoms' spin on one Co, it has 5 O at 2.05 to 2.13 Å, where Sr had 12 O at 2.53 to 3.03 Å (of which 7 O are now 3.17 to 3.75 Å away), and lies 1.1 Å off the site. At a charge of +4, with one unpaired electron and 85% of the atoms' spin on one Co and one O, it has 7 O at 1.79 to 2.79 Å, where Sr had 12 O at 2.53 to 3.03 Å (of which 5 O are now 3.17 to 3.71 Å away), and lies 1.1 Å off the site, and one O atom has moved 1.9 Å towards the defect's site, and two O have formed a bond of 1.48 Å. At a charge of +6, with one unpaired electron and 82% of the atoms' spin on one Co and one O, it has 7 O at 1.79 to 2.77 Å, where Sr had 12 O at 2.53 to 3.03 Å (of which 5 O are now 3.20 to 3.73 Å away), and lies 1.0 Å off the site, and one O atom has moved 1.8 Å towards the defect's site, and two O have formed a bond of 1.44 Å.", "At a charge of +7 it or the atoms near it can rearrange, but the best such structure that was found misses being stable by 0.00 eV where it comes nearest: it has 5 O at 1.83 to 1.94 Å, where Sr had 12 O at 2.53 to 3.03 Å (of which 7 O are now 3.17 to 3.71 Å away), and lies 1.2 Å off the site.", "The following capture's numbers are only for information, and aren't settled, since the energy of one of its two charges isn't. At a charge of +4 the defect can capture an electron from the conduction-band bottom, which frees 2.70 eV. The atoms then move, by 2.2 amu^½ Å in mass-weighted distance, and give 0.83 eV to phonons, so the emission peaks at 1.87 eV. Of that relaxation, 0.35 eV is the correction for the cell's size, mostly for the ions' polarisation beyond it. The motion and its forces are only those within the cell. By the forces that set off that motion, the phonons' mean energy is 62 meV, and so the Huang–Rhys factor is 13. That makes the band 0.54 eV wide at half its height in the cold, and 0.59 eV at 300 K. The two states' parabolas cross 1.1 eV up, which is the classical barrier to capture without light. Any error in HSE06's gap passes into these energies. This capture is at the level (+4/+3), 1.07 eV above the valence-band top and 2.70 eV below the conduction-band bottom. That isn't among the levels above, since the state at a charge of +3 misses being stable by 0.25 eV where it comes nearest. In that state, it has 7 O at 1.91 to 2.86 Å, where Sr had 12 O at 2.53 to 3.03 Å (of which 5 O are now 3.19 to 3.75 Å away), and lies 1.0 Å off the site, and one O atom has moved 1.7 Å towards the defect's site, and two O have formed a bond of 1.52 Å.", "At a charge of +7, +3 and −3 at least one starting structure didn't settle, or moved atoms too far out for this cell, and is left out. Where Co has a partly filled d or f shell, its levels are less sure, since r²SCAN misplaces such a shell. The spin isn't settled, since in the first supercell, with four unpaired electrons the charge of +1 lies only about 0.10 eV higher than with none. At a charge of +6 the correction for the cell's size is 0.4 eV. It takes the charge as a point, and hasn't been tested here at so high a charge, so what rests on that state is less sure than usual.", "The closed shell at a charge of +5 came out unstable beside a stable open one, from whose structure it may not have been started. So a lower form or spin of it may have been missed, and its energy and levels aren't settled. The closed shell at a charge of +3 came out unstable beside a stable open one, from whose structure it may not have been started. So a lower form or spin of it may have been missed, and its energy and levels aren't settled. At a charge of +4 the larger supercell gave no usable energy for its lowest state, so that charge's energy and levels aren't settled.", "These numbers aren't settled, and are only for information. The charges that came out stable are +6, +4, +1, 0 and −1. With the Fermi level at the valence-band top, the formation energy came out at −3.19 eV at a charge of +5, −2.58 eV at +4, −1.51 eV at +3 and 8.82 eV at −2. Counted from the valence-band top, the runs put the level (+6/+4) at 0.74 eV and the level (+4/+1) at 0.82 eV.", "O₂ is taken as no richer than at 1000 K and 1 bar, and all else is at 0 K. With the Fermi level less than 0.68 eV above the valence-band top its energy is below zero, so it would form until it had pushed the Fermi level back.", "Its structure at a charge of +5 isn't described here, and may differ by bonds that are broken or made. In such a compound of Bi and Ta, HSE06's gap may be too wide as well as too narrow, and the levels' depths err with it. The edges' error also passes into the formation energies of charged states, and of those with a shallow or localised carrier.", "At a charge of +6 or +4, some of the holes are in a bond between the host's own O atoms. In r²SCAN the lowest such bond that we found in the perfect crystal, calculated likewise, has its own level (+2/0) 0.75 eV above the valence-band top.", "The chemical potentials rest on energies at 0 K in r²SCAN, by our DFT code, of the elements, the host and any competing phases, each relaxed within its symmetry and searched for lower magnetic states in small cells. Those phases were picked from lists of known and predicted crystals by earlier calculations and learned potentials' estimates, so one may have been missed. Unmeasured cells that seem to be only the host with a little of the guest weren't counted.", "Only the nearest neighbours are listed, so longer bonds may be left out."], "on HSE06": ["Our DFT code then relaxed the perfect cell and 16 of the defect's structures in HSE06, on the same lattice. The perfect cell's atoms moved by up to 0.07 Å, which gained 0.29 eV, and the defect's structures were given the same moves beforehand. The valence-band top and the gap of 3.76 eV are HSE06's by our DFT code for the crystal's own cell, whose atoms were relaxed likewise, but on a k-mesh and with its symmetry kept. That narrowed the gap by 0.01 eV.", "At each structure's end our DFT code searched for a lower electronic state, with the net spin free. The atoms were held in that search, so it can miss a state that is lower only once they have moved. At a charge of +5 that search didn't finish. At a charge of +3 that search didn't finish. At a charge of +1 that search didn't finish.", "With r²SCAN, VASP also relaxed the states that are stable or nearly so in a larger supercell, of 252 atoms whose images lie 15.1 Å apart, and corrected them likewise. That changed their energies by +1.12 eV at +7, +0.15 eV at +6, −0.14 eV at +3, −0.03 eV at +2, +0.01 eV at +1, +0.02 eV at 0 and +0.02 eV at −1. One more state was run in that cell, but at a charge of +5, not every run there finished and came to rest, so its energy is less sure. One more state was run in that cell, but at a charge of +4, not every run there finished and came to rest, so its energy is less sure. HSE06 wasn't run in that cell, and its energies at those charges are given the same changes. A still larger cell might move a level by up to as much again, either way. Any other charge takes the change of the nearest one that was repeated.", "Its levels in HSE06 aren't settled, since not every run finished soundly.", "Counting from the valence-band top, the study from r²SCAN's energies, in HSE06's gap of 3.77 eV on r²SCAN's structure, has (+6/+4) at 0.74 eV; (+4/+1) at 0.82 eV; (+1/0) at 1.53 eV; (0/−1) at 3.24 eV. Not all of that study's levels are settled.", "These further numbers aren't settled. A state at a charge of +7 isn't counted, since in the hybrid even the atoms far from the defect moved a long way. If it is counted, then by HSE06's own states, at +7, +6, +5, +4, +3, +2, +1, 0, −1, −2 and −3, (+7/+6) lies 0.48 eV above the valence-band top, (+6/+1) lies 0.71 eV above the valence-band top, (+1/0) lies 0.88 eV above the valence-band top and (0/−1) lies 0.11 eV below the conduction-band bottom."], "on DD-RSH-CAM": ["Our DFT code then relaxed the perfect cell and 16 of the defect's structures in DD-RSH-CAM, on the same lattice. The perfect cell's atoms moved by up to 0.13 Å, which gained 1.07 eV, and the defect's structures were given the same moves beforehand. The valence-band top and the gap of 4.43 eV are DD-RSH-CAM's by our DFT code for the crystal's own cell, whose atoms were relaxed likewise, but on a k-mesh and with its symmetry kept. That narrowed the gap by 0.03 eV. DD-RSH-CAM's share of exact exchange falls from 100% at short range to 19% at long range, which is the inverse of the crystal's electronic permittivity, and is half way between at 0.3 Å. Where a band edge is made of d levels whose shell isn't full, DD-RSH-CAM's gap can be far too wide: by 1 to 3 eV in the monoxides from MnO to NiO (Liu et al., 2020, J. Phys.: Condens. Matter 32, 015502). In our tests it is 0.7 eV too wide in TiO₂, whose shell is empty, and in LiCoO₂, whose cobalt has no moment, it is 6.5 eV where HSE06 gives 4.2.", "At each structure's end our DFT code searched for a lower electronic state, with the net spin free. The atoms were held in that search, so it can miss a state that is lower only once they have moved. At a charge of +5 that search didn't finish. At a charge of +3 that search didn't finish. At a charge of +2 that search didn't finish.", "With r²SCAN, VASP also relaxed the states that are stable or nearly so in a larger supercell, of 252 atoms whose images lie 15.1 Å apart, and corrected them likewise. That changed their energies by +1.12 eV at +7, +0.15 eV at +6, −0.14 eV at +3, −0.03 eV at +2, +0.01 eV at +1, +0.02 eV at 0 and +0.02 eV at −1. One more state was run in that cell, but at a charge of +5, not every run there finished and came to rest, so its energy is less sure. One more state was run in that cell, but at a charge of +4, not every run there finished and came to rest, so its energy is less sure. DD-RSH-CAM wasn't run in that cell, and its energies at those charges are given the same changes. A still larger cell might move a level by up to as much again, either way. Any other charge takes the change of the nearest one that was repeated.", "Its levels in DD-RSH-CAM aren't settled, since not every run finished soundly.", "Counting from the valence-band top, the study from r²SCAN's energies, in HSE06's gap of 3.8 eV, has (+6/+4) at 0.74 eV; (+4/+1) at 0.82 eV; (+1/0) at 1.53 eV; (0/−1) at 3.24 eV. That puts (+6/+4) 3.03 eV, (+4/+1) 2.95 eV, (+1/0) 2.24 eV and (0/−1) 0.53 eV below HSE06's conduction-band bottom. Not all of that study's levels are settled.", "These further numbers aren't settled. A state at a charge of +7 isn't counted, since in the hybrid even the atoms far from the defect moved a long way. A state at a charge of −3 isn't counted, since our DFT code's search led to an electronic state 0.78 eV lower, for which there is no sound result. If they are counted, then by DD-RSH-CAM's own states, at +7, +5, +3, +2, +1, 0, −1, −2 and −3, (+7/+1) lies 0.91 eV above the valence-band top, (+1/0) lies 1.01 eV above the valence-band top and the uncounted state at a charge of −3 misses being stable by 3.27 eV."]}, "run_times": ["HSE06 single point, with a search for lower states, in our DFT code (112 atoms): 26 s on one H200.", "HSE06 relaxation, with a search for lower states, in our DFT code (112 atoms): 28 s on one H100.", "HSE06 band edges of the host in our DFT code (28 atoms): 61 s on 16 vCPUs (AMD EPYC).", "HSE06 relaxation of the host's own cell in our DFT code (28 atoms): 318 s on 8 vCPUs (AMD EPYC).", "HSE06 band edges of the host in our DFT code (28 atoms): 111 s on 8 vCPUs (AMD EPYC).", "HSE06 relaxation, with a search for lower states, in our DFT code, in which at least one calculation stopped for want of memory, 5 runs (112 atoms): 4,344 to 27,065 s each on 8 vCPUs (AMD EPYC, Intel Xeon).", "HSE06 relaxation, with a search for lower states, in our DFT code, 11 runs (112 atoms): 2,820 to 21,345 s each on 8 vCPUs (AMD EPYC, Intel Xeon).", "DD-RSH-CAM single point, with a search for lower states, in our DFT code (112 atoms): 41 s on one H200.", "DD-RSH-CAM relaxation, with a search for lower states, in our DFT code (112 atoms): 42 s on one H100.", "DD-RSH-CAM band edges of the host in our DFT code (28 atoms): 129 s on 16 vCPUs (AMD EPYC).", "DD-RSH-CAM relaxation of the host's own cell in our DFT code (28 atoms): 524 s on 8 vCPUs (AMD EPYC).", "DD-RSH-CAM band edges of the host in our DFT code (28 atoms): 783 s on 8 vCPUs (Intel Xeon).", "DD-RSH-CAM relaxation, with a search for lower states, in our DFT code, in which at least one calculation stopped for want of memory, 7 runs (112 atoms): 4,927 to 30,717 s each on 8 vCPUs (AMD EPYC, Intel Xeon).", "DD-RSH-CAM relaxation, with a search for lower states, in our DFT code, which ended unfinished, 5 runs: 21,602 to 21,604 s each on 8 vCPUs (Intel Xeon).", "DD-RSH-CAM relaxation, with a search for lower states, in our DFT code, 2 runs (112 atoms): 12,916 to 13,734 s each on 8 vCPUs (AMD EPYC).", "a run of a supercell in our DFT code, with no result as it ran out of memory, 2 runs: 4,547 to 8,431 s each on 8 vCPUs (AMD EPYC, Intel Xeon).", "DD-RSH-CAM relaxation, with a search for lower states, in our DFT code, 2 runs (112 atoms): 3,929 to 4,553 s each on 32 vCPUs (AMD EPYC, Intel Xeon).", "r²SCAN single point, with a search for lower states, in our DFT code, 6 runs (112 atoms): 124 to 2,033 s each on 8 vCPUs (AMD EPYC, Intel Xeon).", "r²SCAN single point of a reference in our DFT code, 2 runs (1 to 2 atoms): 3 to 17 s each on 8 vCPUs (AMD EPYC)."]}